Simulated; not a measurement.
{"formula": "KAlO2", "space_group": "Fd-3m", "property": "refractive index and optical absorption", "method": {"name": "r²SCAN by independent particles, moved to HSE06's gap, without excitons, local fields, phonons or spin–orbit coupling", "program": "dft", "known_error": "In our tests on 54 crystals with direct gaps over 1.2 eV, it missed the refractive index measured below the gap by 3% on average, while Abbe numbers were about a quarter too high, and absorption near the edge was often only half the measured."}, "notes": ["The remaining notes are on the crystal's structure and ground state.", "A real form can lie above another if it is made at high pressure or temperature. DFT can also misrank two forms, as r²SCAN puts rutile above anatase, and hcp Co above bcc.", "The gap in r²SCAN is typically 20 to 30% too narrow, by our tests."], "caution": "The crystal's structure or ground state is in some doubt; see the notes after the results.", "structure": {"origin_choice": 2, "cell": {"a": 7.981}, "sites": [["K", "8a", 0.125, 0.125, 0.125], ["Al", "8b", 0.375, 0.375, 0.375], ["O", "16d", 0.5, 0.5, 0.5]], "relaxed_in": "r²SCAN", "starting_structure": "a calculated one from the Materials Project"}, "values": {"refractive_index_at_long_wavelengths": 1.56, "electronic_permittivity": 2.44, "refractive_index_at_589_nm": 1.58, "abbe_number": 51, "onset_of_direct_absorption_at_1_per_μm_eV": 5.93, "onset_above_band_gap_eV": 1.37, "onset_of_direct_absorption_at_10_per_μm_eV": 6.64, "direct_absorption_at_589_nm_per_μm": 0, "efficiency_of_an_ideal_solar_cell_0.5_μm_thick_by_direct_absorption_percent": 0.0}, "measured": ["Measured: refractive index 1.603 (cubic, single crystal, at 589 nm)."], "ground_state": {"method": "r²SCAN", "program": "dft", "energy_above_hull_meV_per_atom": 80, "magnetic_order": "none"}, "notes_on_the_results": {"notes": ["Every transition is moved up by 0.84 eV, which makes the least direct gap 4.57 eV, as in HSE06. That is also its band gap, to within 0.02 eV.", "The transition across r²SCAN's least direct gap, at Γ, is forbidden or nearly so: its Kane energy 2|p|²/m is under 0.01 eV. The first transition at that point whose mean Kane energy is 1 eV or more lies 1.36 eV higher.", "Direct absorption that is under 1 per μm, but can still matter in a thick piece, begins at the least direct gap of 4.57 eV.", "Up to 12 eV, the mean ε₂, smoothed by 0.1 eV, has peaks of 2.9 at 8.5 eV and 2.8 at 9.6 eV.", "The onsets share the error of HSE06's gap. In our tests on crystals other than halides to which it gave 4 to 6 eV, HSE06 missed 14 measured band gaps by 0.4 eV on average, nearly always too narrow, and 28 edges of absorption by as much, either way.", "The remaining notes are on the crystal's structure and ground state.", "The crystal lies 80 meV per atom above another structure of this formula, a measured one (COD 2105200) in space group Pbca."]}, "run_times": {"this_property": ["HSE06 single point (8 atoms, 4×4×4 k-mesh): 4 s on 16 vCPUs (AMD EPYC).", "r²SCAN single point with independent-particle optics (8 atoms, 5×5×5 k-mesh, 51 bands, k·p interpolation between the k-points): 18 s on 4 vCPUs (AMD EPYC).", "r²SCAN single point with independent-particle optics (8 atoms, 5×5×5 k-mesh, 1 k-point for the optics, 16 empty bands): 4 s on 4 vCPUs (AMD EPYC).", "Together these used 2.5 vCPU-minutes."]}}